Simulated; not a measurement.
{"title": "Selective deposition: binding and first reactions of MoF₆ [molybdenum hexafluoride] on Ge(100)-(2×1), with one H on each dimer atom", "notation": "A star marks what is bound to the surface.", "series": [{"series": "Selective deposition: MoF₆ [molybdenum hexafluoride] on each surface", "what_changes": "the surface"}, {"series": "Selective deposition: each precursor on Ge(100)-(2×1), with one H on each dimer atom", "what_changes": "the precursor"}], "method": {"slab": "The slab was cut from the bulk crystal, with 7 atomic layers and an H-capped back. The lowest 2 layers and their H are held. For this record DFT relaxed all but the 32 held atoms of the slab's 80 (Ge₅₆H₂₄), in a periodic cell of 11.31 by 11.31 Å at 90° (1.28 nm²) that is 30 Å high.", "dft": "Plane-wave PAW DFT, with a cutoff of 570 eV (around which the plane waves fade out), a 2×2 mesh of k-points shifted from Γ by 0.5 and 0.5 of a step, Gaussian smearing of 0.01 eV and a dipole correction. Each gas is one molecule in a box, at the same cutoff. Structures were converged on r²SCAN+rVV10's own forces, to 0.03 eV/Å unless a doubt says otherwise, by our optimiser, in which a learned potential only chooses the next point. Each energy is then a single point with a search for lower electronic states, magnetic ones included. The values in HSE06-D3(BJ), optB88-vdW and rev-vdW-DF2 are such single points on r²SCAN+rVV10's structures, and not those methods' own minima or saddles. ωB97M-V was run only where r²SCAN+rVV10 gives the slab a gap of over 1.2 eV in all the states concerned.", "search_for_poses": "Poses of the whole molecule were proposed by the learned potential PET-MAD-S 1.6.0 and another learned potential, from 240 starts and by brief heating. DFT relaxed 6 of the lowest. The bound state is the lowest that stayed whole, of those and of the reactions' own starts, and a lower one may exist.", "search_for_reactions": "The sorts of reaction were chosen by rule, from the molecule's groups and the face's sites. Each was searched with the potential PET-MAD (PET-MAD-S 1.6, learned from r²SCAN without spin), with D3(BJ) added, from many docked starts at a few sites of each kind and from the lowest poses, by climbing from half-made bonds and by driving them. A second search with a learned potential proposed further paths. DFT followed the likeliest paths of the likeliest sorts, going by their tops and by how firmly their products are held. A product is its own path's, and a lower one may lie at another site. A saddle has a negative curvature in DFT, and was followed down on both sides. No barrier was searched for between the gas, the bound state and a path's own start. A lower path, or another reaction altogether, may exist.", "warnings": "The optimiser's points go through the program's interface for dynamics, which can warn of a trajectory's energy whenever the search jumps to an unrelated structure. A real change of electronic state at a given structure shows against its single point, and is then listed as a doubt.", "states": "All of these are r²SCAN+rVV10's, unless a key names another method. An atom's number is its place in the cell, and a bonded neighbour is any atom within about 1.3 times the sum of the covalent radii, which at a saddle can be a mere contact. Energies count from the surface before the step, with any arriving gas far away. An imaginary wavenumber is from DFT's curvature along a direction that the optimiser's model gave, so its size is a lower limit. Bader's charges are left out where their basins were doubtful, and on a slab with covalent bonds between like atoms, where their signs can mislead. Löwdin's are on another scale, and are too positive by the electrons that their orbitals miss, as their mean shows. Atoms' moments are Hirshfeld's. A slab's gap and edges are those of the whole thin slab at its k-points, surface states and underside included, so they aren't the material's own. Those points omit Γ, so they can overstate even the slab's gap, and serve only to compare states. Where a molecule has no bound empty level, its LUMO is a state of its box. The dipole is the whole cell's, and is positive where its positive end is on top. Lists of vibrations hold the other atoms still, and so can give a smaller imaginary one. Positions are those of the molecule and the atoms that hold it, with the vacuum along +z."}, "known_errors": ["This method's transition states missed our check against measurements: r²SCAN+rVV10 put 18 of 19, mostly of small molecules on silicon and metals, lower against the gas than experiments do, and was off by 0.38 eV on average (76% of their mean size, or 3.7 decades in a rate at 250 °C), and rev-vdW-DF2 by 0.30 eV (59%). A second check judged r²SCAN+rVV10's mean errors by pass marks that we fixed beforehand. Its measurements are mostly of small molecules, and its desorptions mostly of weakly bound ones, near 200 K. The 55 free-energy barriers to desorption from metals were 22% off, mostly too high, which passes, but is no better than guessing one value for all (rev-vdW-DF2 was 30% off, mostly too low, and misses). Without Au and Ag r²SCAN+rVV10's error is 32%, which would miss. The 31 on bare oxides and graphite were 18% off, which passes (rev-vdW-DF2 was 29% off, and misses). The 20 prefactors of desorption were 1.5 decades off, mostly too high, which only just passes, but is no better than guessing one value for all. The 16 free-energy barriers to a first reaction on metals were 26% off, mostly too low, which misses (rev-vdW-DF2 was 26% off, mostly too low, and misses). The 14 free-energy barriers to a layer's decomposition on metals were 51% off, mostly too high, which misses, and is no better than guessing one value for all (rev-vdW-DF2 was 50% off, and misses). The worst was four times too high, in a perfect layer that left its fragments no free site, and 3 more layers gave no value. The 10 chances that a precursor reacts at a collision were 4.2 decades off, too high in 8, which misses, and is no better than guessing one value for all (rev-vdW-DF2 was 4.0 decades off, too high in 8, and misses). About half of those references are our estimates from the dose that saturates a face, whereas the calculation is for its best site. The 12 chances that H₂ or CH₄ reacts at a collision with a metal were 1.6 decades off, too high in 12, which passes (rev-vdW-DF2 was 1.0 decades off, too high in 10, and passes). The 43 full layers' densities were 27% off, which misses. On metals the outcome was right for 42 of 43 molecules that react on heating, and 18 of 27 that leave whole, which misses. Another 5 of its slowest cases hadn't ended. No rate was checked for a precursor of Mo, Ru or Hf, on a native oxide, or for any precursor on a layer.", "In r²SCAN+rVV10, 39 bound states moved by 0.02 eV on average (1% of the binding), and by 0.2 eV at most. The tops of 34 fastest reactions moved by 0.11 eV (11% of the barrier): four were lower by 0.1 to 0.5 eV, and three were higher, the worst by 0.8 and 1.2 eV. Once a slower reaction's top fell by 0.5 eV, which made it the fastest. Both searches share their potentials and their rules for sites, so they can miss the same path.", "Outside the rates, energies are electronic ones, extrapolated to no smearing, with no zero-point, thermal or entropy terms and no spin–orbit coupling. They hold for this slab and coverage, and the slab's size wasn't varied for this case.", "The face is one ideal slab, without steps, defects or impurities other than any that its description names, and it carries one such molecule in each cell.", "These are calculated steps on ideal slabs, and no forecast of whether or where a film grows, even where the methods agree. A rule that we built on such steps called 22 of 50 published cases of selective deposition rightly (44%), where always saying “no selectivity” gets 25.", "Our H-terminated Ge(100) is taken to keep all its H, but a dimer's loss of H₂ costs only 1.3 eV on average in r²SCAN+rVV10. So a hot face has some bare dimers, whose reactions are left out, and can outweigh those that are given."], "binding": {"value": {"quantity": "adsorption energy, which is negative where it binds. With its sign turned it's the barrier to desorption, if none lies in the way of adsorption", "eV": {"r²SCAN+rVV10": -0.67, "HSE06-D3(BJ)": -0.68, "optB88-vdW": -0.83, "rev-vdW-DF2": -0.64}, "agreement": "The slab's 4 methods with dispersion agree on the sign, and span 0.19 eV, or 28% of r²SCAN+rVV10's value."}, "relaxed_poses_above_the_lowest_in_r²SCAN+rVV10_eV": "0.00, 0.00, 0.00, 0.00, 1.09 (it reacted), 1.09 (it reacted). These are the relaxations' own energies, before any search for a lower magnetic state.", "held_by": "no bond or hydrogen bond, going by distances", "shortest_distances_Å": {"its F to the face's Ge": 3.13}, "its_most_stretched_bond": "Mo–F, by 4%", "states": {"the surface alone": {"bonded_neighbours_Å": {"Ge45": "Ge37 2.44, Ge53 2.45, Ge52 2.45, Ge40 2.48", "Ge48": "Ge35 2.44, Ge55 2.45, Ge56 2.45, Ge40 2.48"}, "loewdin_charges_e": {"Ge45": 0.01, "Ge48": 0.01, "mean of all atoms": 0.03}, "gap_eV": {"r²SCAN+rVV10": 1.39, "HSE06-D3(BJ)": 1.79}, "band_edges_from_the_vacuum_eV": {"r²SCAN+rVV10": {"highest_filled": -4.93, "lowest_empty": -3.54}, "HSE06-D3(BJ)": {"highest_filled": -5.11, "lowest_empty": -3.32}}, "dipole_e_Å": -0.01}, "the free molecule": {"bonded_neighbours_Å": {"Mo81": "F86 1.83, F87 1.83, F83 1.83, F85 1.83, F84 1.83, F82 1.83", "F85": "Mo81 1.83"}, "loewdin_charges_e": {"Mo81": 2.28, "F85": -0.34, "mean of all atoms": 0.03}, "homo_lumo_gap_eV": {"r²SCAN+rVV10": 4.87, "HSE06-D3(BJ)": 6.23}}, "the bound molecule": {"bonded_neighbours_Å": {"Ge45": "Ge37 2.45, Ge52 2.45, Ge53 2.45, Ge40 2.48", "Ge48": "Ge35 2.45, Ge56 2.45, Ge55 2.45, Ge40 2.48", "Mo81": "F86 1.84, F82 1.85, F83 1.85, F87 1.86, F84 1.86, F85 1.90", "F85": "Mo81 1.90"}, "loewdin_charges_e": {"Ge45": 0.05, "Ge48": 0.05, "Mo81": 2.18, "F85": -0.46, "mean of all atoms": 0.03}, "moments_muB": {"cell": 0.0, "Mo81": 0.4}, "gap_eV": {"r²SCAN+rVV10": 0.01, "HSE06-D3(BJ)": 0.0}, "dipole_e_Å": -0.77}}, "vibrations": {"method": "r²SCAN+rVV10, harmonic, with imaginary wavenumbers written as negative", "moving_atoms": "F6Mo", "zero_point_energy_less_the_reactants_eV": -0.03, "wavenumbers_per_cm": [703, 692, 680, 644, 559, 435, 281, 274, 259, 254, 244, 186, 142, 133, 94, 58, 56, 35, 34, 28, 25]}, "positions_Å": "Ge35 2.82 0.01 12.47; Ge37 -2.82 5.65 12.47; Ge40 0.00 2.83 12.76; Ge45 -1.50 4.32 14.05; Ge48 1.50 1.33 14.04; Ge52 -3.37 3.35 15.29; Ge53 -0.53 6.20 15.29; Ge55 0.53 -0.54 15.29; Ge56 3.37 2.30 15.29; Mo81 0.00 2.83 18.25; F82 -1.33 1.54 18.20; F83 1.32 4.12 18.19; F84 -1.32 4.13 18.21; F85 0.00 2.83 16.35; F86 0.00 2.83 20.09; F87 1.32 1.53 18.22"}, "notes_on_the_binding": ["HSE06-D3(BJ)'s values are less sure, since the program warned of the bound molecule (excitonic instability, unstable filling)."], "reactions": [{"sort": "a swap of its F for the hydrogen of the face's Ge–H", "equation": "Ge–H* + MoF₆ → Ge–F* + MoHF₅", "reacting_bonds": {"where_the_path's_search_began": "at a GeH bonded to three Ge", "bonds_to_form": ["Ge50–F82", "Mo81–H74"], "bonds_to_break": ["Ge50–H74"], "bonds_free_to_break_or_stay": ["Mo81–F82"]}, "outcome": "One saddle was found on the path.", "doubts": ["Some of these results are doubtful; see the notes after them."], "values": [{"quantity": "barrier, from the bound molecule to the highest saddle", "eV": {"r²SCAN+rVV10": 0.98, "HSE06-D3(BJ)": 0.99, "optB88-vdW": 1.05, "rev-vdW-DF2": 1.02}, "agreement": "The slab's 4 methods with dispersion span 0.07 eV, or 7% of r²SCAN+rVV10's value."}, {"quantity": "energy of the highest saddle, from the reactants apart", "eV": {"r²SCAN+rVV10": 0.31, "HSE06-D3(BJ)": 0.31, "optB88-vdW": 0.22, "rev-vdW-DF2": 0.38}, "agreement": "The slab's 4 methods with dispersion agree on the sign, and span 0.16 eV, or 52% of r²SCAN+rVV10's value."}, {"quantity": "reaction energy with all the products on the surface, from the reactants apart", "eV": {"r²SCAN+rVV10": 0.09, "HSE06-D3(BJ)": -0.03, "optB88-vdW": 0.09, "rev-vdW-DF2": 0.25}, "agreement": "The slab's 4 methods with dispersion lie on both sides of zero, and span 0.28 eV, about a value near zero."}, {"quantity": "reaction energy with the by-product in the gas, from the reactants apart", "eV": {"r²SCAN+rVV10": 0.93, "HSE06-D3(BJ)": 0.74, "optB88-vdW": 0.9, "rev-vdW-DF2": 0.9}, "agreement": "The slab's 4 methods with dispersion agree on the sign, and span 0.19 eV, or 20% of r²SCAN+rVV10's value."}, {"quantity": "desorption energy of the by-product, which includes the surface's relaxation afterwards, with no barrier searched for", "eV": {"r²SCAN+rVV10": 0.84, "HSE06-D3(BJ)": 0.77, "optB88-vdW": 0.81, "rev-vdW-DF2": 0.65}, "agreement": "The slab's 4 methods with dispersion agree on the sign, and span 0.19 eV, or 23% of r²SCAN+rVV10's value."}], "notes": ["Where two minima follow each other on the path, the saddle between them wasn't located. They can differ in conformation or in bonding.", "HSE06-D3(BJ)'s values are less sure, since the program warned of the path's start (gap may close, unstable filling)."], "states": [{"state": "the path's start", "is": "a minimum", "energy_eV": -0.68, "lengths_Å": {"Ge50–F82": 3.66, "Mo81–H74": 3.4, "Ge50–H74": 1.53, "Mo81–F82": 1.86}, "bonded_neighbours_Å": {"Ge50": "H74 1.53, Ge42 2.45, Ge47 2.45, Ge53 2.49", "H74": "Ge50 1.53", "Mo81": "F87 1.84, F85 1.85, F86 1.85, F83 1.86, F82 1.86, F84 1.90", "F82": "Mo81 1.86"}, "loewdin_charges_e": {"Ge50": 0.13, "H74": 0.01, "Mo81": 2.18, "F82": -0.4, "mean of all atoms": 0.03}, "moments_muB": {"cell": 0.0, "Mo81": 0.4}, "gap_eV": {"r²SCAN+rVV10": 0.01, "HSE06-D3(BJ)": 0.01}, "dipole_e_Å": -0.77}, {"state": "intermediate 1", "is": "a minimum", "energy_eV": -0.1, "lengths_Å": {"Ge50–F82": 3.4, "Mo81–H74": 2.07, "Ge50–H74": 1.57, "Mo81–F82": 1.86}}, {"state": "the saddle", "is": "a saddle", "energy_eV": 0.31, "lengths_Å": {"Ge50–F82": 2.17, "Mo81–H74": 1.8, "Ge50–H74": 1.71, "Mo81–F82": 2.05}, "angles_deg": {"H74–Ge50–F82": 65, "Mo81–F82–Ge50": 97, "Ge50–H74–Mo81": 130, "F82–Mo81–H74": 67}, "imaginary_wavenumber_per_cm": 109, "bonded_neighbours_Å": {"Ge50": "H74 1.71, F82 2.17, Ge47 2.43, Ge42 2.49, Ge53 2.51", "H74": "Ge50 1.71, Mo81 1.80", "Mo81": "H74 1.80, F85 1.84, F83 1.85, F87 1.85, F84 1.86, F86 1.89, F82 2.05", "F82": "Mo81 2.05, Ge50 2.17"}, "loewdin_charges_e": {"Ge50": 0.36, "H74": -0.07, "Mo81": 2.1, "F82": -0.47, "mean of all atoms": 0.03}, "gap_eV": {"r²SCAN+rVV10": 0.41, "HSE06-D3(BJ)": 0.87}, "dipole_e_Å": -0.62}, {"state": "the path's end", "is": "a minimum", "energy_eV": 0.09, "lengths_Å": {"Ge50–F82": 1.85, "Mo81–H74": 1.69, "Ge50–H74": 2.66, "Mo81–F82": 2.21}, "bonded_neighbours_Å": {"Ge50": "F82 1.85, Ge47 2.44, Ge42 2.45, Ge53 2.49", "H74": "Mo81 1.69", "Mo81": "H74 1.69, F87 1.84, F83 1.85, F85 1.85, F84 1.86, F86 1.88, F82 2.21", "F82": "Ge50 1.85, Mo81 2.21"}, "loewdin_charges_e": {"Ge50": 0.48, "H74": -0.09, "Mo81": 2.05, "F82": -0.44, "mean of all atoms": 0.03}, "gap_eV": {"r²SCAN+rVV10": 0.41, "HSE06-D3(BJ)": 0.97}, "dipole_e_Å": -0.61}, {"state": "the surface after the step", "is": "a minimum", "lengths_Å": {"Ge50–F82": 1.76}, "bonded_neighbours_Å": {"Ge50": "F82 1.76, Ge47 2.45, Ge42 2.45, Ge53 2.51", "F82": "Ge50 1.76"}, "loewdin_charges_e": {"Ge50": 0.59, "F82": -0.48, "mean of all atoms": 0.03}, "gap_eV": {"r²SCAN+rVV10": 1.4, "HSE06-D3(BJ)": 1.79}, "band_edges_from_the_vacuum_eV": {"r²SCAN+rVV10": {"highest_filled": -5.22, "lowest_empty": -3.82}, "HSE06-D3(BJ)": {"highest_filled": -5.41, "lowest_empty": -3.61}}, "dipole_e_Å": -0.22}, {"state": "the leaving gas", "is": "a molecule of MoHF₅", "lengths_Å": {"Mo81–H74": 1.67}, "bonded_neighbours_Å": {"H74": "Mo81 1.67", "Mo81": "H74 1.67, F84 1.83, F85 1.84, F83 1.84, F86 1.84, F87 1.84"}, "loewdin_charges_e": {"H74": -0.04, "Mo81": 2.06, "mean of all atoms": 0.03}, "homo_lumo_gap_eV": {"r²SCAN+rVV10": 3.31, "HSE06-D3(BJ)": 4.54}}], "vibrations_at_its_top": {"method": "r²SCAN+rVV10, harmonic, with imaginary wavenumbers written as negative", "moving_atoms": "HF6GeMo", "zero_point_energy_less_the_reactants_eV": 0.03, "wavenumbers_per_cm": [1584, 1309, 781, 697, 693, 650, 619, 552, 433, 382, 349, 320, 300, 281, 263, 232, 214, 205, 162, 121, 76, 72, 60, 40, 29, 18, -104]}, "positions_Å": {"the saddle": "Ge42 7.11 6.95 13.97; Ge47 10.01 9.88 13.95; Ge50 9.07 7.96 15.11; Ge53 10.80 6.15 15.27; H74 7.84 8.64 16.07; Mo81 7.88 9.14 17.80; F82 9.73 8.64 17.06; F83 6.93 10.30 18.88; F84 8.32 10.69 16.86; F85 8.98 9.06 19.27; F86 6.12 8.93 17.14; F87 7.71 7.31 17.99", "the surface after the step": "Ge42 7.12 6.98 14.00; Ge47 9.99 9.85 14.00; Ge50 9.04 7.93 15.19; Ge53 10.81 6.16 15.26; F82 8.61 8.36 16.84"}, "notes_on_the_results": {"doubts": ["Intermediate 1 lies 0.57 eV above the path's start. No path up to it was converged, so a higher saddle may lie there.", "A lower electronic state turned up at the path's start, and was relaxed there. The path itself was followed in a higher one.", "The single point of intermediate 1 has a force of 0.11 eV/Å, where the run that made its structure had 0.03."]}}, {"sort": "exchange of its F with the face's Ge–H", "equation": "Ge–H* + MoF₆ → Ge–MoF₅* + HF", "reacting_bonds": {"where_the_path's_search_began": "at a GeH bonded to three Ge, with that group's own hydrogen", "bonds_to_form": ["H74–F82", "Mo81–Ge50"], "bonds_to_break": ["Ge50–H74"], "bonds_free_to_break_or_stay": ["Mo81–F82"]}, "outcome": "One saddle was found on the path.", "doubts": ["Some of these results are doubtful; see the notes after them."], "values": [{"quantity": "barrier, from the bound molecule to the highest saddle", "eV": {"r²SCAN+rVV10": 1.45, "HSE06-D3(BJ)": 1.47, "optB88-vdW": 1.53, "rev-vdW-DF2": 1.46}, "agreement": "The slab's 4 methods with dispersion span 0.08 eV, or 6% of r²SCAN+rVV10's value."}, {"quantity": "energy of the highest saddle, from the reactants apart", "eV": {"r²SCAN+rVV10": 0.77, "HSE06-D3(BJ)": 0.79, "optB88-vdW": 0.7, "rev-vdW-DF2": 0.82}, "agreement": "The slab's 4 methods with dispersion agree on the sign, and span 0.12 eV, or 16% of r²SCAN+rVV10's value."}, {"quantity": "reaction energy with all the products on the surface, from the reactants apart", "eV": {"r²SCAN+rVV10": -0.33, "HSE06-D3(BJ)": -0.67, "optB88-vdW": -0.51, "rev-vdW-DF2": -0.29}, "agreement": "The slab's 4 methods with dispersion agree on the sign, and span 0.38 eV, or 115% of r²SCAN+rVV10's value."}, {"quantity": "reaction energy with the by-product in the gas, from the reactants apart", "eV": {"r²SCAN+rVV10": 0.23, "HSE06-D3(BJ)": -0.19, "optB88-vdW": -0.05, "rev-vdW-DF2": 0.11}, "agreement": "The slab's 4 methods with dispersion disagree on the sign, and span 0.42 eV, or 183% of r²SCAN+rVV10's value."}, {"quantity": "desorption energy of the by-product, which includes the surface's relaxation afterwards, with no barrier searched for", "eV": {"r²SCAN+rVV10": 0.55, "HSE06-D3(BJ)": 0.49, "optB88-vdW": 0.46, "rev-vdW-DF2": 0.4}, "agreement": "The slab's 4 methods with dispersion agree on the sign, and span 0.15 eV, or 27% of r²SCAN+rVV10's value."}], "notes": ["HSE06-D3(BJ)'s values are less sure, since the program warned of the path's start (gap may close, unstable filling)."], "states": [{"state": "the saddle", "is": "a saddle", "energy_eV": 0.77, "lengths_Å": {"H74–F82": 1.26, "Mo81–Ge50": 3.05, "Ge50–H74": 1.76, "Mo81–F82": 2.1}, "angles_deg": {"Ge50–H74–F82": 173, "Mo81–F82–H74": 69, "H74–Ge50–Mo81": 39, "F82–Mo81–Ge50": 69}, "imaginary_wavenumber_per_cm": 870, "bonded_neighbours_Å": {"Ge50": "H74 1.76, Ge47 2.43, Ge42 2.47, Ge53 2.49, Mo81 3.05", "H74": "F82 1.26, Ge50 1.76, Mo81 2.02", "Mo81": "F87 1.83, F86 1.84, F83 1.84, F84 1.85, F85 1.91, F82 2.10, H74 2.02, Ge50 3.05", "F82": "H74 1.26, Mo81 2.10"}, "loewdin_charges_e": {"Ge50": 0.08, "H74": 0.2, "Mo81": 2.07, "F82": -0.44, "mean of all atoms": 0.03}, "gap_eV": {"r²SCAN+rVV10": 0.19, "HSE06-D3(BJ)": 0.74}, "dipole_e_Å": -0.55}, {"state": "the path's end", "is": "a minimum", "energy_eV": -0.33, "lengths_Å": {"H74–F82": 0.96, "Mo81–Ge50": 2.65, "Ge50–H74": 4.08, "Mo81–F82": 4.35}, "bonded_neighbours_Å": {"Ge50": "Ge47 2.46, Ge42 2.47, Ge53 2.51, Mo81 2.65", "H74": "F82 0.96", "Mo81": "F85 1.84, F83 1.86, F86 1.87, F84 1.91, F87 1.98, Ge50 2.65", "F82": "H74 0.96"}, "loewdin_charges_e": {"Ge50": -0.04, "H74": 0.48, "Mo81": 1.88, "F82": -0.47, "mean of all atoms": 0.03}, "moments_muB": {"cell": -1.0, "Mo81": -0.81}, "gap_eV": {"r²SCAN+rVV10": 0.0, "HSE06-D3(BJ)": 0.0}, "dipole_e_Å": -0.69}, {"state": "the surface after the step", "is": "a minimum", "lengths_Å": {"Mo81–Ge50": 2.64}, "bonded_neighbours_Å": {"Ge50": "Ge47 2.45, Ge42 2.47, Ge53 2.51, Mo81 2.64", "Mo81": "F85 1.84, F86 1.87, F83 1.87, F87 1.90, F84 1.92, Ge50 2.64"}, "loewdin_charges_e": {"Ge50": -0.04, "Mo81": 1.91, "mean of all atoms": 0.03}, "moments_muB": {"cell": 0.99, "Mo81": 0.66}, "gap_eV": {"r²SCAN+rVV10": 0.0, "HSE06-D3(BJ)": 0.0}, "dipole_e_Å": -0.69}], "notes_on_the_results": {"doubts": ["A lower electronic state turned up at the path's start and the path's end, and was relaxed there. The path itself was followed in a higher one."]}}, {"sort": "scission of its Mo–F bond", "equation": "MoF₆ → MoF₅* + F*", "reacting_bonds": {"where_the_path's_search_began": "with the molecule's Mo brought to a GeH bonded to three Ge, and its F to a Ge atom bonded to four Ge, across the bond between those", "bonds_to_form": ["Mo81–Ge56", "F83–Ge41"], "bonds_to_break": ["Mo81–F83"], "bonds_free_to_break_or_stay": ["Ge56–Ge41"]}, "outcome": "5 saddles were found on the path.", "doubts": ["Some of these results are doubtful; see the notes after them."], "values": [{"quantity": "barrier, from the bound molecule to the highest saddle", "eV": {"r²SCAN+rVV10": 1.67, "HSE06-D3(BJ)": 1.41, "optB88-vdW": 1.7, "rev-vdW-DF2": 1.8}, "agreement": "The slab's 4 methods with dispersion span 0.39 eV, or 23% of r²SCAN+rVV10's value."}, {"quantity": "energy of the highest saddle, from the reactants apart", "eV": {"r²SCAN+rVV10": 1.0, "HSE06-D3(BJ)": 0.73, "optB88-vdW": 0.87, "rev-vdW-DF2": 1.16}, "agreement": "The slab's 4 methods with dispersion agree on the sign, and span 0.43 eV, or 43% of r²SCAN+rVV10's value."}, {"quantity": "reaction energy with all the products on the surface, from the reactants apart", "eV": {"r²SCAN+rVV10": 0.65, "HSE06-D3(BJ)": 0.11, "optB88-vdW": 0.78, "rev-vdW-DF2": 1.07}, "agreement": "The slab's 4 methods with dispersion agree on the sign, and span 0.96 eV, or 148% of r²SCAN+rVV10's value."}], "notes": ["HSE06-D3(BJ)'s values are less sure, since the program warned of the path's start and saddle 3 (excitonic instability, unstable filling, lower energy magnetic state)."], "states": [{"state": "saddle 4", "is": "a saddle", "energy_eV": 1.0, "lengths_Å": {"Mo81–Ge56": 3.35, "F83–Ge41": 2.73, "Mo81–F83": 3.57, "Ge56–Ge41": 3.26}, "angles_deg": {"F83–Mo81–Ge56": 30, "Ge41–Ge56–Mo81": 110, "Mo81–F83–Ge41": 117, "Ge56–Ge41–F83": 33}, "imaginary_wavenumber_per_cm": 40, "bonded_neighbours_Å": {"Ge41": "Ge36 2.43, Ge49 2.43, Ge33 2.44", "Ge56": "H80 1.61, F83 1.78, Ge51 2.49, Ge48 2.51", "Mo81": "F84 1.83, F82 1.85, F87 1.86, F85 1.88, F86 1.94, H80 2.17", "F83": "Ge56 1.78"}, "loewdin_charges_e": {"Ge41": 0.1, "Ge56": 0.62, "Mo81": 1.99, "F83": -0.47, "mean of all atoms": 0.03}, "moments_muB": {"cell": -2.0, "Mo81": -1.01, "Ge41": -0.34}, "gap_eV": {"r²SCAN+rVV10": 0.01, "HSE06-D3(BJ)": 0.06}, "dipole_e_Å": -0.66, "other_bonds_since_the_reactants": "H80–Mo81 formed"}, {"state": "the path's end", "is": "a minimum", "energy_eV": 0.65, "lengths_Å": {"Mo81–Ge56": 3.07, "F83–Ge41": 1.97, "Mo81–F83": 3.51, "Ge56–Ge41": 3.52}, "bonded_neighbours_Å": {"Ge41": "F83 1.97, Ge49 2.42, Ge36 2.44, Ge33 2.46", "Ge56": "H80 1.59, F83 1.88, Ge48 2.42, Ge51 2.50, Mo81 3.07", "Mo81": "F84 1.88, F85 1.88, F82 1.91, F86 1.97, F87 1.98, H80 2.08, Ge56 3.07", "F83": "Ge56 1.88, Ge41 1.97"}, "loewdin_charges_e": {"Ge41": 0.41, "Ge56": 0.53, "Mo81": 1.79, "F83": -0.41, "mean of all atoms": 0.03}, "moments_muB": {"cell": -2.0, "Mo81": -1.51, "F82": -0.11}, "gap_eV": {"r²SCAN+rVV10": 0.46, "HSE06-D3(BJ)": 1.56}, "dipole_e_Å": -0.94, "other_bonds_since_the_reactants": "Ge56–F83 and H80–Mo81 formed"}], "notes_on_the_results": {"doubts": ["The single point of saddle 1, whose energy is the one used, lies 0.07 eV above the run that made its structure, so the two are probably in different electronic states.", "The single point of saddle 3 has a force of 0.19 eV/Å, where the run that made its structure had 0.02."]}}], "rates": {"about": "Rates are by transition-state theory, from each named method's energies on r²SCAN+rVV10's structures, with a value for each temperature. The spread is the range of the methods' logarithms. rev-vdW-DF2 and optB88-vdW are close kin, so their agreement shows little. Gases are ideal, with their translation, rigid rotation, symmetry number and spin. Calculated vibrations are r²SCAN+rVV10's harmonic ones, of the whole molecule and of the surface's light atoms that it engages. A small imaginary one counts as real, and any under 50 cm⁻¹ is raised to that. Estimated vibrations come from a rule of ours, which turns a gas's rigid motions into soft vibrations and is fitted to calculated ones, so their prefactors are only typical ones. On 919 calculated states, most of them outside that fit, it misses the free energy's thermal part by 12% on average (about 13-fold in a rate at 280 °C), and by far more with bulky ligands, so it's shifted to match a like calculated state where there is one. Every site is taken to cover 0.2 nm², to match the calculated one, to ignore its neighbours and to trap each molecule that strikes it while it's empty. Desorption follows from that by detailed balance. “At once” marks a constant over kT/h, about 10¹³ s⁻¹, where this theory fails and no spread is given. A reaction's rate is how fast an unreacted site is converted for good, if that were its only reaction. A product can fall back until its by-product leaves, or until a further step uses it up, which is assumed to take a second. Only the time that a site spends unreacted is counted, so a rate can exceed that step's. The rate includes the wait for a molecule, so it can't exceed the collisions, and methods that all reach that limit may still differ on the barrier. Tunnelling, other conformers and a weakly bound molecule's free gliding are left out, so the spread isn't the whole error. These are single steps on an ideal face, and not rates of growth.", "celsius": [150, 250, 350, 450], "gas_pressure_Pa": 10, "log10_collisions_with_a_site_per_second": [4.2, 4.2, 4.2, 4.1], "the_whole_molecule": {"vibrations": "calculated", "entropy_of_adsorption_J_per_mol_K_at_250_C_and_1_bar": -128, "desorption": {"log10_prefactor_per_second_at_250_C": 14.7, "arrhenius_activation_energy_eV_at_250_C": {"r²SCAN+rVV10": 0.58, "rev-vdW-DF2": 0.55, "optB88-vdW": 0.74, "HSE06-D3(BJ)": 0.59}, "log10_rate_constant_per_second": {"r²SCAN+rVV10": [7.7, 9.1, 10.0, 10.6], "rev-vdW-DF2": [8.1, 9.4, 10.2, 10.8], "optB88-vdW": [5.9, 7.6, 8.7, 9.5], "HSE06-D3(BJ)": [7.7, 9.0, 9.9, 10.5], "spread": [2.2, 1.8, 1.5, 1.3]}}, "log10_share_of_sites_taken_if_it_did_not_react": {"r²SCAN+rVV10": [-3.5, -4.9, -5.8, -6.4], "rev-vdW-DF2": [-3.9, -5.2, -6.0, -6.7], "optB88-vdW": [-1.6, -3.4, -4.5, -5.4], "HSE06-D3(BJ)": [-3.4, -4.8, -5.7, -6.4], "spread": [2.3, 1.8, 1.5, 1.3]}}, "reactions": [{"equation": "Ge–H* + MoF₆ → Ge–F* + MoHF₅", "vibrations": "calculated", "over_its_transition_state_from_the_bound_molecule": {"log10_prefactor_per_second_at_250_C": 11.0, "arrhenius_activation_energy_eV_at_250_C": {"r²SCAN+rVV10": 1.0, "rev-vdW-DF2": 1.04, "optB88-vdW": 1.07, "HSE06-D3(BJ)": 1.01}, "log10_rate_constant_per_second": {"r²SCAN+rVV10": [-0.9, 1.4, 3.0, 4.1], "rev-vdW-DF2": [-1.4, 1.0, 2.6, 3.8], "optB88-vdW": [-1.7, 0.8, 2.4, 3.6], "HSE06-D3(BJ)": [-1.0, 1.3, 2.9, 4.0], "spread": [0.8, 0.6, 0.6, 0.5]}}, "log10_reverse_rate_constant_per_second": {"r²SCAN+rVV10": [10.1, 10.6, 10.9, 11.1], "rev-vdW-DF2": [11.1, 11.4, 11.6, 11.7], "optB88-vdW": [11.1, 11.4, 11.6, 11.7], "HSE06-D3(BJ)": [8.6, 9.4, 9.9, 10.2], "spread": [2.5, 2.0, 1.7, 1.5]}, "desorption_of_its_by_product": {"log10_prefactor_per_second_at_250_C": 17.4, "arrhenius_activation_energy_eV_at_250_C": {"r²SCAN+rVV10": 0.73, "rev-vdW-DF2": 0.55, "optB88-vdW": 0.7, "HSE06-D3(BJ)": 0.66}, "log10_rate_constant_per_second": {"r²SCAN+rVV10": [8.7, 10.4, 11.5, 12.3], "rev-vdW-DF2": [10.9, 12.2, 13.0, "at once"], "optB88-vdW": [9.0, 10.6, 11.7, 12.5], "HSE06-D3(BJ)": [9.5, 11.1, 12.1, 12.8], "spread": [2.2, 1.8, 1.5, null]}}, "log10_chance_that_a_colliding_molecule_reacts_before_it_leaves": {"r²SCAN+rVV10": [-10.1, -8.1, -7.1, -6.5], "rev-vdW-DF2": [-9.9, -8.5, -7.6, -7.0], "optB88-vdW": [-9.6, -7.6, -6.5, -6.0], "HSE06-D3(BJ)": [-8.7, -7.7, -7.0, -6.5], "spread": [1.4, 0.9, 1.1, 1.0]}, "log10_rate_per_site_per_second_if_it_were_the_only_reaction": {"r²SCAN+rVV10": [-5.8, -3.9, -2.9, -2.4], "rev-vdW-DF2": [-5.7, -4.3, -3.5, -2.9], "optB88-vdW": [-5.4, -3.4, -2.4, -1.8], "HSE06-D3(BJ)": [-4.4, -3.5, -2.9, -2.4], "spread": [1.4, 0.9, 1.1, 1.1]}}, {"equation": "Ge–H* + MoF₆ → Ge–MoF₅* + HF", "vibrations": "calculated and estimated", "over_its_transition_state_from_the_bound_molecule": {"log10_prefactor_per_second_at_250_C": 11.0, "log10_rate_constant_per_second": {"r²SCAN+rVV10": [-6.4, -3.1, -0.8, 0.8], "rev-vdW-DF2": [-6.6, -3.2, -0.9, 0.7], "optB88-vdW": [-7.5, -3.9, -1.5, 0.2], "HSE06-D3(BJ)": [-6.7, -3.3, -1.0, 0.7], "spread": [1.1, 0.8, 0.7, 0.6]}}, "log10_rate_per_site_per_second_if_it_were_the_only_reaction": {"r²SCAN+rVV10": [-9.9, -8.0, -6.6, -5.6], "rev-vdW-DF2": [-10.4, -8.4, -7.0, -5.9], "optB88-vdW": [-9.1, -7.3, -6.1, -5.2], "HSE06-D3(BJ)": [-10.1, -8.1, -6.7, -5.7], "spread": [1.3, 1.1, 0.9, 0.7]}}, {"equation": "MoF₆ → MoF₅* + F*", "note": "By r²SCAN+rVV10 at 150 °C its product mostly falls back, so its rate rests on the assumed further step, and would be higher if that is quicker.", "vibrations": "calculated and estimated", "over_its_transition_state_from_the_bound_molecule": {"log10_prefactor_per_second_at_250_C": 11.5, "log10_rate_constant_per_second": {"r²SCAN+rVV10": [-9.3, -5.3, -2.6, -0.6], "rev-vdW-DF2": [-10.8, -6.6, -3.7, -1.6], "optB88-vdW": [-9.6, -5.6, -2.9, -0.9], "HSE06-D3(BJ)": [-6.2, -2.8, -0.5, 1.2], "spread": [4.6, 3.8, 3.2, 2.8]}}, "log10_rate_per_site_per_second_if_it_were_the_only_reaction": {"r²SCAN+rVV10": [-21.2, -19.5, -18.3, -17.5], "rev-vdW-DF2": [-26.2, -23.6, -21.8, -20.4], "optB88-vdW": [-22.8, -20.8, -19.4, -18.4], "HSE06-D3(BJ)": [-14.7, -14.3, -13.9, -13.7], "spread": [11.5, 9.3, 7.9, 6.7]}}]}, "notes_on_the_results": {"doubts": ["In r²SCAN+rVV10 both the bound molecule and the face have gained spin, so an electron has probably moved between them, and the binding includes that."]}, "run_times": ["placing of the adsorbate's starts, by geometry alone: 3 s on 4 vCPUs (AMD EPYC).", "relaxations with a learned potential, and not DFT, 2 runs (87 atoms): 2 to 33 s each on one shared H100.", "anneals by molecular dynamics, and relaxations with a learned potential, and not DFT, 4 runs (80 to 87 atoms): 26 to 61 s each on one shared H100.", "search for poses with the learned potential PET-MAD-S 1.6.0 and D3 (87 atoms): 810 s on 16 vCPUs (Intel Xeon).", "r²SCAN+rVV10 relaxation, with the learned potential PET-MAD choosing the steps, 18 runs (80 to 87 atoms): 77 to 1,772 s each on 16 vCPUs (AMD EPYC, Intel Xeon).", "r²SCAN+rVV10 single point, with a search for lower electronic states, 34 runs (80 to 87 atoms): 122 to 3,543 s each on 16 vCPUs (AMD EPYC, Intel Xeon).", "r²SCAN+rVV10 relaxation of a molecule in the DFT code, with the learned potential PET-MAD choosing the steps, 3 runs (2 to 7 atoms): 29 to 32 s each on 8 vCPUs (AMD EPYC, Intel Xeon).", "r²SCAN+rVV10 single point of a molecule in the DFT code, with a search for lower electronic states, 3 runs (2 to 7 atoms): 14 to 37 s each on 8 vCPUs (AMD EPYC).", "search for the step's paths with the learned potential PET-MAD and D3(BJ), 3 runs (87 atoms): 2,540 to 3,823 s each on 16 vCPUs (AMD EPYC, Intel Xeon).", "first guesses at the step's saddles with the learned potential PET-MAD and D3(BJ), 3 runs (87 atoms): 197 to 265 s each on 16 vCPUs (Intel Xeon).", "searches for saddles and their ends with a learned potential, and not DFT, 9 runs (87 atoms): 22 to 367 s each on one shared H100.", "turning groups about their bonds, with no energies, 3 runs: 2 to 3 s each on 4 vCPUs (AMD EPYC, Intel Xeon).", "checks of the proposed structures with the learned potential PET-MAD and D3(BJ), 3 runs (87 atoms): 167 to 443 s each on 8 vCPUs (AMD EPYC).", "r²SCAN+rVV10 search for saddles and their ends in the DFT code, with the learned potential PET-MAD choosing the steps, 4 runs (87 atoms): 2,138 to 29,060 s each on 32 vCPUs (AMD EPYC, Intel Xeon).", "rev-vdW-DF2 single point of a molecule in the DFT code, with a search for lower electronic states, 3 runs (2 to 7 atoms): 16 to 54 s each on 8 vCPUs (AMD EPYC, Intel Xeon).", "optB88-vdW single point of a molecule in the DFT code, with a search for lower electronic states, 3 runs (2 to 7 atoms): 19 to 56 s each on 8 vCPUs (AMD EPYC, Intel Xeon).", "HSE06-D3(BJ) single point of a molecule in the DFT code, with a search for lower electronic states (7 atoms): 9 s on one H200.", "HSE06-D3(BJ) single point of a molecule in the DFT code, with a search for lower electronic states, 2 runs (2 to 7 atoms): 41 to 87 s each on 8 vCPUs (Intel Xeon).", "rev-vdW-DF2 single point, with a search for lower electronic states, 2 runs (80 to 87 atoms): 123 to 809 s each on 16 vCPUs (AMD EPYC, Intel Xeon).", "optB88-vdW single point, with a search for lower electronic states, 2 runs (80 to 87 atoms): 128 to 1,244 s each on 16 vCPUs (AMD EPYC, Intel Xeon).", "HSE06-D3(BJ) single point, with a search for lower electronic states (80 atoms): 837 s on 16 vCPUs (AMD EPYC).", "rev-vdW-DF2 single points on 4 structures in the DFT code, with a search for lower electronic states, 2 runs (87 atoms): 2,074 to 4,521 s each on 16 vCPUs (AMD EPYC, Intel Xeon).", "optB88-vdW single points on 4 structures in the DFT code, with a search for lower electronic states, 2 runs (87 atoms): 819 to 5,143 s each on 16 vCPUs (AMD EPYC, Intel Xeon).", "HSE06-D3(BJ) single points on 4 structures in the DFT code, with a search for lower electronic states, 2 runs (87 atoms): 3,786 to 7,657 s each on 32 vCPUs (AMD EPYC).", "rev-vdW-DF2 single points on 7 structures in the DFT code, with a search for lower electronic states (87 atoms): 6,705 s on 16 vCPUs (Intel Xeon).", "optB88-vdW single points on 7 structures in the DFT code, with a search for lower electronic states (87 atoms): 2,186 s on 16 vCPUs (AMD EPYC).", "HSE06-D3(BJ) single points on 7 structures in the DFT code, with a search for lower electronic states (87 atoms): 23,865 s on 32 vCPUs (Intel Xeon).", "r²SCAN+rVV10 force constants by finite differences in the DFT code, 6 runs (80 to 87 atoms): 170 to 16,031 s each on 16 vCPUs (AMD EPYC, Intel Xeon).", "r²SCAN+rVV10 force constants by finite differences in the DFT code, 2 runs (7 atoms): 161 to 176 s each on 8 vCPUs (AMD EPYC).", "HSE06-D3(BJ) single point, with a search for lower electronic states (87 atoms): 2,448 s on 32 vCPUs (AMD EPYC)."]}